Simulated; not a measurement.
{"formula": "CuHgSI", "space_group": "Pna2_1", "property": "effective masses", "method": {"name": "r²SCAN+rVV10 without spin–orbit coupling or phonons, as the bare bands' conductivity masses, averaged over each edge's carriers at 300 K", "program": "The DFT code and BoltzTraP2 26.3.1"}, "notes": ["A carrier's mass is the harmonic mean over directions.", "The distance to the next band is the least at one k-point, among the states within 0.1 eV of the edge.", "Spin–orbit coupling on its heavy atoms can change the masses markedly.", "The remaining notes are on the crystal's structure and ground state.", "r²SCAN binds monovalent Cu in halides too weakly against divalent Cu and the metal, by 0.3 to 0.5 eV for each Cu atom in our tests against measurement. So it makes the real CuCl, CuBr and CuI unstable, and halides with less Cu too stable.", "r²SCAN+rVV10 puts Cu's and Ag's filled d levels too high, so such a compound's gap is typically 0.6 to 1.1 eV too narrow, and can close."], "caution": "Some of these results are doubtful; see the notes after them.", "values": {"electron_mass_mₑ": 0.25, "electron_masses_by_direction_mₑ": {"along c": 0.2, "along b": 0.27, "along a": 0.32}, "electron_density_of_states_mass_mₑ": 0.25, "effective_density_of_conduction_states_at_300_K_per_cm3": 3.1e+18, "conduction_bottom_at": "Γ", "distance_to_the_next_conduction_band_eV": 0.89, "hole_mass_mₑ": 1.4, "hole_masses_by_direction_mₑ": {"along a": 0.75, "along b": 1.9, "along c": 3.0}, "hole_density_of_states_mass_mₑ": 1.7, "effective_density_of_valence_states_at_300_K_per_cm3": 5.6e+19, "valence_top_at": "Γ", "distance_to_the_next_valence_band_eV": 0.01}, "structure": {"cell": {"a": 7.086, "b": 8.372, "c": 6.96}, "sites": [["Cu", "4a", 0.0757, 0.1402, 0], ["Hg", "4a", 0.0266, 0.5386, 0.1155], ["S", "4a", 0.1187, 0.6598, 0.4136], ["I", "4a", 0.086, 0.1259, 0.3849]], "relaxed_in": "r²SCAN+rVV10", "starting_structure": "a measured one from the Crystallography Open Database"}, "ground_state": {"method": "r²SCAN+rVV10", "program": "dft", "energy_above_hull_meV_per_atom": 19, "magnetic_order": "none"}, "notes_on_the_results": {"notes": ["The gap of these bands, 0.94 eV, is well under HSE06's with spin–orbit coupling, 1.74, so a light band's mass is probably too light."], "on_the_method": {"known_error": "These bands' gap is far from HSE06's, which our tests don't cover, and a light band's mass can then be off by a factor of two or more."}}, "run_times": {"this_property": ["r²SCAN+rVV10 single point with band energies, 6 runs (16 atoms, 72 k-points): from 25 s (bands at 36 k-points) to 67 s (bands at 320 k-points) on 16 vCPUs (AMD EPYC), summing to 4.7 min.", "BoltzTraP2, band interpolation and Boltzmann transport (16 atoms, 5 bands, 427 irreducible k-points): 18 s on 4 vCPUs (AMD EPYC).", "Together these used 76 vCPU-minutes."]}}